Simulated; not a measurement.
{"formula": "Ca4AuN2", "space_group": "Cmcm", "property": "plasma frequency and Fermi velocity", "method": {"name": "r²SCAN", "program": "The DFT code and BoltzTraP2 26.3.1", "known_error": "In our tests on 28 metals, its plasma frequencies missed the measured ones by 13% in the median and were mostly too high, most of all in the magnets Fe and FeSn, at 1.7 and 2.6 times the measured."}, "notes": ["BoltzTraP2 interpolated the bands from 949 irreducible k-points. The sums over the Fermi surface are at 300 K, without spin–orbit coupling. The plasma frequency is Drude's, unscreened. All electrons are taken to have one mean free path λ, which isn't calculated. Correlations that make electrons heavier are left out."], "structure": {"cell": {"a": 3.683, "b": 12.137, "c": 12.665}, "sites": [["Ca", "4a", 0, 0, 0], ["Ca", "4c", 0, 0.4249, 0.25], ["Ca", "8f", 0, 0.2583, 0.5971], ["Au", "4c", 0, 0.1188, 0.25], ["N", "8f", 0, 0.3642, 0.066]], "relaxed_in": "r²SCAN", "starting_structure": "a calculated one from the Alexandria database"}, "values": {"plasma_frequency_eV": 2.81, "rms_fermi_velocity_1e5_m_per_s": 4.94, "resistivity_times_mean_free_path_1e-16_ohm_m2": 32.2, "lowest_plasma_frequency_eV": 1.06, "highest_plasma_frequency_eV": 4.31, "resistivity_times_mean_free_path_along_best_axis_1e-16_ohm_m2": 14.5, "resistivity_times_mean_free_path_along_worst_axis_1e-16_ohm_m2": 174}, "ground_state": {"method": "r²SCAN", "program": "dft", "energy_above_hull_meV_per_atom": 83, "magnetic_order": "none"}, "notes_on_the_results": {"notes": ["The plasma frequency is 4.31 eV along a, 2.01 along b and 1.06 along c, with a root mean square of 2.81. On their own k-mesh, these sums have 0.25 states per eV and atom at the Fermi level.", "The resistivity times λ is 14.5 × 10⁻¹⁶ Ω m² along a, 53.7 along b and 174 along c, with a harmonic mean of 32.2."]}, "run_times": {"this_property": ["r²SCAN single point with band energies, 7 runs (14 atoms, 192 k-points): from 18 s (bands at 68 k-points) to 36 s (bands at 949 k-points) on 16 vCPUs (AMD EPYC), summing to 3.0 min.", "BoltzTraP2, band interpolation and Boltzmann transport, 4 runs (14 atoms, 4 bands): from 3 s (68 irreducible k-points) to 8 s (949 irreducible k-points) on 4 vCPUs (Intel Xeon), summing to 18 s.", "Together these used 49 vCPU-minutes."]}}